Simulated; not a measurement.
{"formula": "PdSn4", "space_group": "Ccce", "property": "surface energy and work function", "of": {"face": "(0 1 0)", "termination": "2 Sn, with Pd at 1.45 Å beneath it as cut"}, "method": {"name": "r²SCAN on a slab", "program": "dft", "known_error": "In our r²SCAN tests, work functions were 0.2 eV too low on average and up to 0.7 (37 faces of 16 crystals), and five elements' mean surface energies within 21% of measurement; compounds' are untested."}, "notes": ["The surface stress is rough: in our test on one face of a metal, it went from 0.8 to 1.9 N/m with the mesh and the thickness.", "The cut breaks 9.6 Sn–Sn (3.05 Å) bonds per nm², for the two new faces together.", "The slab is bare and stoichiometric. A learned potential (PET-OMat) chose its cut and starting positions, from which r²SCAN relaxed it. A reconstruction may have been missed, and no other thickness was tried.", "The values leave out spin–orbit coupling.", "The remaining notes are on the crystal's structure and ground state.", "r²SCAN puts grey tin, the reference for Sn, about 0.1 eV per atom too far below white tin, the metal (against the real difference in Mehl et al., arXiv:2010.07168). So a metal's formation energy can be about 0.1 eV too high for each Sn atom, as our fit to measured intermetallics also finds, with a wide scatter. That changes its energy above the hull only where elemental Sn is a competing phase."], "structure": {"origin_choice": 2, "cell": {"a": 6.478, "b": 11.571, "c": 6.442}, "sites": [["Pd", "4a", 0, 0.25, 0.25], ["Sn", "16i", 0.1711, 0.1243, 0.5808]], "relaxed_in": "r²SCAN", "starting_structure": "a measured one from the Crystallography Open Database", "slab": {"atoms": 30, "thickness_A": 17.4, "surface_cell": {"a": 6.48, "b": 6.44, "gamma": 90.0}}}, "values": {"surface_energy_J_per_m2": 0.42, "work_function_eV": 4.15, "tensile_surface_stress_averaged_over_directions_N_per_m": -0.9, "outer_atoms_move_out_from_slab_middle_A": {"Sn": -0.1}}, "ground_state": {"method": "r²SCAN", "program": "dft", "energy_above_hull_meV_per_atom": 55, "magnetic_order": "none"}, "run_times": {"this_property": ["The learned potential PET-OMat, first guess at the structure, which DFT may not use (10 atoms): 8 s on 4 vCPUs (AMD EPYC).", "The learned potential PET-OMat, screening and relaxations of candidate slabs, 3 runs (at most 112 atoms): from 56 s (1 face) to 6.9 min (14 faces) on 16 vCPUs (AMD EPYC), summing to 8.8 min.", "r²SCAN relaxation in a fixed cell, 3 runs (36 k-points, cell with vacuum): from 74 s (20 atoms, 4 steps) to 7.0 min (30 atoms, 7 steps) on 16 vCPUs (AMD EPYC), summing to 15 min.", "r²SCAN single point, 6 runs: from 13 s (10 atoms, 891 k-points) to 79 s (30 atoms, 81 k-points, cell with vacuum) on 16 vCPUs, summing to 5.3 min.", "Together these used 7.7 vCPU-hours.", "These runs were for 3 cuts of its faces together."]}}